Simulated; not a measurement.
{"formula": "CaB12H12", "space_group": "C2/c", "property": "doping limits", "method": {"name": "r²SCAN supercells of the charged native defects, at one k-point, corrected for their size, and set against HSE06's band edges", "program": "VASP 6.6.1, with our DFT code for the band edges and the permittivity, and pydefect 0.10.1 for the correction", "known_error": "Where two crystals' limits differed by 0.75 eV or more, the one with the lower value had reached the higher measured carrier density in 26 of 26 p-type pairs, mostly against three oxides, and 36 of 47 n-type ones, and in wide gaps the limits can be too hopeful by 0.7 eV or more."}, "notes": ["A limit is the Fermi level at which the first of these native defects costs nothing, and says nothing of whether a dopant dissolves or is shallow.", "The remaining notes are on the crystal's structure and ground state.", "The gap in r²SCAN is typically 20 to 30% too narrow, by our tests."], "values": {"host_band_gap_eV": 6.38, "p_type_limit_above_valence_band_eV": 2.52, "n_type_limit_below_conduction_band_eV": 1.54, "growth_for_these_limits": "the one that needs the least gas"}, "structure": {"cell": {"a": 6.923, "b": 12.484, "c": 10.692, "beta": 90.61}, "sites": [["Ca", "4e", 0, 0.1703, 0.25], ["B", "8f", 0.0371, 0.163, 0.9066], ["B", "8f", 0.083, 0.0486, 0.8133], ["B", "8f", 0.0837, 0.2783, 0.8137], ["B", "8f", 0.1558, 0.2337, 0.6639], ["B", "8f", 0.1586, 0.0917, 0.6622], ["B", "8f", 0.2306, 0.163, 0.7995], ["H", "8f", 0.0679, 0.1628, 0.0167], ["H", "8f", 0.1055, 0.3378, 0.1625], ["H", "8f", 0.1448, 0.3599, 0.8573], ["H", "8f", 0.1481, 0.0309, 0.3612], ["H", "8f", 0.2297, 0.4575, 0.3987], ["H", "8f", 0.2347, 0.2155, 0.3988]], "relaxed_in": "r²SCAN", "starting_structure": "a calculated one from the Materials Project"}, "ground_state": {"method": "r²SCAN", "program": "our DFT code", "energy_above_hull_meV_per_atom": 0, "magnetic_order": "none"}, "notes_on_the_results": {"notes": ["The limits are from vacancies of Ca, B and H; the vacancy of a whole B₁₂H₁₂ group; interstitial Ca, B and H; the antisites Ca on B, Ca on H, B on Ca, B on H, H on Ca and H on B. Of the sites of B and H, only three each were calculated. Net charges are in brackets, with any spin. The elements' usual charges are no guide here, so each is taken with its electrons paired at growing charges of both signs, up to one that is too great for it, and beyond 4 only as far as its ions' full charges lead. One that involves only Ca keeps its usual charge, though. Unpaired electrons are tried where one of those states has a level for them. A listed state needn't be the defect's stable one anywhere in the gap, and at a high charge may include carriers that the host traps beside it. A defect that rebuilds its bonds in a way that wasn't calculated may cost less, which would make a limit too hopeful. No group was calculated as an interstitial. The supercell has 150 atoms, and its images lie 12.1 Å apart. There, at one mean-value k-point, away from Γ, VASP relaxed 174 defect structures with PBEsol, and then, with r²SCAN, each defect's best at each charge that it held. A relaxation stops, often at its first step in the second functional, once it is predicted to gain under 4 meV more in the first or 8 meV in the second, and that gain is counted. One that runs out of steps may have up to 50 meV left. The size correction (after Kumagai and Oba) uses a static permittivity of 4.3 to 8.1 by axis.", "Aligned by the mean electrostatic potential, HSE06's valence-band top lies 0.51 eV below r²SCAN's, and its conduction-band bottom 0.34 eV above r²SCAN's, whose gap is 5.53 eV with the supercell's settings. The chemical potentials are bounded by the crystal's competing phases, calculated in our DFT code with r²SCAN at 0 K, and by H₂ at 1000 K and 1 bar, with free energies from CODATA and the NIST-JANAF tables. Any lower form of its own formula is ignored.", "p-type limit: 2.52 eV, counted from the valence-band top into the gap. With the Fermi level there, interstitial Ca (2+) costs nothing. This is with chemical potentials, counted from the elements at 0 K, of −3.34 eV for Ca, 0.00 eV for B and −0.47 eV for H, in equilibrium with elemental B and solid CaB₆ from the Materials Project. By these energies the crystal can't form from H₂ at 1000 K and 1 bar (−0.71 eV for H), so the growth that needs the least of that gas is taken, whether or not it is the best. For p-type doping it is usually the worst.", "In that growth, with the Fermi level at the valence-band top, the formation energies, in the order in which the donors would pin it, are −5.03 eV for interstitial Ca (2+), −4.00 eV for Ca on H (2+, spin 1/2), −5.91 eV for Ca on H (3+), −3.72 eV for the B₁₂H₁₂ vacancy (2+), −1.21 eV for Ca on H (+), −1.00 eV for interstitial H (+), −1.95 eV for B on H (2+), −0.91 eV for the H vacancy (+), −2.12 eV for Ca on B (3+), −1.18 eV for Ca on B (2+, spin 1/2), −0.87 eV for B on H (3+, spin 1/2), 0.01 eV for interstitial Ca (+, spin 1/2), 0.07 eV for interstitial B (3+), 0.13 eV for H on B (2+), 0.39 eV for Ca on B (+), 0.93 eV for the B vacancy (2+, spin 1/2), 0.82 eV for the B₁₂H₁₂ vacancy (+, spin 1/2), 0.89 eV for the B vacancy (+), 3.45 eV for B on Ca (3+), 1.16 eV for H on B (+, spin 1/2), 2.94 eV for B on Ca (2+, spin 1/2), 2.12 eV for interstitial B (+), 3.05 eV for B on Ca (+) and 5.55 eV for H on Ca (+, spin 1). Where a defect costs more at a greater charge, by these energies it never takes that charge with the Fermi level in the gap. For the B vacancy (3+), a lower form of interstitial B (+), a lower form of interstitial B (3+), interstitial B (2+), a lower form of Ca on B (3+), a lower form of B on Ca (+), a lower form of B on Ca (3+), a lower form of B on H (2+), B on H (4+), B on H (+), a lower form of H on Ca (+, spin 1), H on Ca (3+) and H on Ca (2+) there is only a rough estimate from PBEsol, by which each would pin the Fermi level later. Interstitial Ca (2+) has 8 H at 2.24 to 2.72 Å.", "n-type limit: 1.54 eV, counted from the conduction-band bottom into the gap. With the Fermi level there, the Ca vacancy (2−) costs nothing. This is in the same growth.", "In that growth, with the Fermi level at the conduction-band bottom, the formation energies, in the order in which the acceptors would pin it, are −3.08 eV for the Ca vacancy (2−), 0.07 eV for the H vacancy (−), 0.09 eV for H on Ca (−), 0.18 eV for H on Ca (2−, spin 1/2), 0.30 eV for H on Ca (3−), 0.69 eV for the B vacancy (3−), 0.74 eV for H on B (2−), 1.28 eV for B on Ca (2−, spin 1/2), 1.58 eV for the B vacancy (2−, spin 1/2), 2.65 eV for B on Ca (3−), 0.95 eV for the B vacancy (−), 1.08 eV for interstitial H (−), 2.92 eV for interstitial B (2−, spin 1/2), 1.73 eV for the Ca vacancy (−, spin 1/2), 4.56 eV for B on H (2−), 2.64 eV for H on B (−, spin 1/2), 2.71 eV for interstitial B (−), 3.18 eV for B on Ca (−), 3.38 eV for Ca on B (−), 3.62 eV for B on H (−, spin 1/2), 5.54 eV for Ca on H (−) and 6.64 eV for the B₁₂H₁₂ vacancy (−, spin 1/2). Where a defect costs more at a greater charge, by these energies it never takes that charge with the Fermi level in the gap. For interstitial B (3−), a lower form of interstitial H (−), interstitial H (3−), Ca on B (3−), a lower form of B on H (2−) and B on H (4−) there is only a rough estimate from PBEsol, by which each would pin the Fermi level later. Around the Ca vacancy (2−), its 10 nearest H (at first 2.33 to 2.75 Å away) move by up to 0.3 Å outwards, and its 2 nearest B (at first 2.81 Å away) move about 0.05 Å outwards.", "HSE06 often falls short in a gap this wide. DD-RSH-CAM, a hybrid whose exact exchange follows the crystal's screening in r²SCAN, puts the band edges 8.0 eV apart, by our DFT code and without spin–orbit coupling. With its edges in place of HSE06's, the same defects would give a p-type limit of 3.36 eV and an n-type limit of 2.30 eV. In our tests on four oxides and nitrides, published n-type limits lay within about 0.2 eV of DD-RSH-CAM's, and three p-type ones between the two hybrids'.", "The H vacancy (3+), the H vacancy (2+), the B₁₂H₁₂ vacancy (4+), interstitial H (3+), interstitial H (2+) and H on B (4+) are left out, since each doesn't hold that charge here, and takes electrons from the valence band or from distant atoms. The H vacancy (3−), the H vacancy (2−), the B₁₂H₁₂ vacancy (2−), Ca on H (3−), Ca on H (2−), H on B (4−) and H on B (3−) are left out, since each doesn't hold that charge here, and gives electrons to the conduction band or to distant atoms. Whether a defect holds a charge was tested only in PBEsol or r²SCAN, so a state that is left out might be held with the Fermi level between r²SCAN's band edge and HSE06's. A hole or an electron in a wide orbital that is made of a band's own states is taken to move with that band's edge from r²SCAN to HSE06. The formation energies above include that change, which is 0.51 eV for B on H (3+, spin 1/2), 1.01 eV for H on Ca (+, spin 1), 0.51 eV for the Ca vacancy (−, spin 1/2), 0.34 eV for the B₁₂H₁₂ vacancy (−, spin 1/2) and 0.68 eV for Ca on H (−)."]}, "run_times": {"this_property": ["Our DFT code, r²SCAN single point, 2 runs (50 atoms): 9 s (24 k-points) and 12 s (81 k-points) on 16 vCPUs (AMD EPYC).", "Our DFT code, HSE06 single point with band energies (50 atoms, 18 k-points, bands at 3 k-points): 2.2 min on 16 vCPUs (AMD EPYC).", "Our DFT code, r²SCAN single point with band energies (50 atoms, 48 k-points, bands at 4 k-points): 9 s on 16 vCPUs (AMD EPYC).", "Our DFT code, r²SCAN DFPT Γ-point phonons, permittivity and Born charges with their ground state (50 atoms, 24 k-points, further k-points of its own for the field's response): 82 s on 16 vCPUs (AMD EPYC).", "pydefect, finite-size charge corrections, 221 runs: 2 to 5 s each on 4 vCPUs, summing to 8.3 min.", "Our DFT code, r²SCAN DFPT permittivity and Born charges with their ground state (50 atoms, 24 k-points, further k-points of its own for the field's response): 22 s on 16 vCPUs (AMD EPYC).", "Our DFT code, RPA@r²SCAN dielectric matrix at one q-point with its ground state (50 atoms, 3 k-points, 1,927 empty bands, 150 eV screening cutoff): 80 s on 16 vCPUs (AMD EPYC).", "Our DFT code, DD-RSH-CAM single point (50 atoms, 18 k-points): 82 s on 16 vCPUs (AMD EPYC).", "Our DFT code, DD-RSH-CAM's screened stand-in single point with band energies (50 atoms, 18 k-points, bands at 3 k-points): 2.5 min on 16 vCPUs (AMD EPYC).", "Its runs, timed or not, include those on the perfect crystal, and any on an element, but not those behind its hull of competing phases."]}}